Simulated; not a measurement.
{"formula": "NaIr(SO4)2", "space_group": "C2/m", "property": "band gap", "method": {"name": "HSE06, without phonons or spin–orbit coupling, but for the values that name the coupling", "program": "dft", "known_error": "We have no test on such crystals, and in our tests on nine compounds of Pd, Pt or Ir without moments, none an oxide, fluoride or chloride, HSE06 missed the measured gap by 0.3 eV on average, either way."}, "notes": ["If this gap lies between the filled and the empty d levels of Ir, excitations within that shell can absorb light far below it.", "The change that spin–orbit coupling makes to the gap is from HSE06 made self-consistent with it.", "Coordinates of k are in the reciprocal axes of the conventional cell."], "structure": {"cell": {"a": 7.971, "b": 5.18, "c": 7.118, "beta": 91.95}, "sites": [["Na", "2a", 0, 0, 0], ["Ir", "2c", 0, 0, 0.5], ["S", "4i", 0.3615, 0, 0.7176], ["O", "4i", 0.2541, 0, 0.5435], ["O", "4i", 0.2769, 0, 0.8925], ["O", "8j", 0.0263, 0.2652, 0.2878]], "relaxed_in": "r²SCAN", "starting_structure": "a calculated one, made by putting other elements into a structure from the Materials Project or the Crystallography Open Database and relaxing it with the learned potential PET-OMat"}, "values": {"band_gap_eV": 3.74, "gap_type": "direct", "valence_top_at": "zone-boundary point k = (0.5, 0.5, −0.5)", "conduction_bottom_at": "zone-boundary point k = (0.5, 0.5, −0.5)", "least_direct_gap_eV": 3.74, "band_gap_with_spin_orbit_eV": 3.71, "least_direct_gap_with_spin_orbit_eV": 3.71}, "ground_state": {"method": "r²SCAN", "program": "dft", "energy_above_hull_meV_per_atom": 0, "band_gap_eV": 2.26, "band_gap_with_spin_orbit_eV": 2.22, "magnetic_order": "none"}, "run_times": {"this_property": ["HSE06 single point with band energies, 2 runs (12 atoms): 11 s (30 k-points, bands at 2 k-points) and 30 s (75 k-points, bands at 8 k-points) on 16 vCPUs (Intel Xeon).", "HSE06+SOC single point with band energies (12 atoms, 30 k-points, bands at 2 k-points): 79 s on 16 vCPUs (Intel Xeon).", "Together these used 32 vCPU-minutes."]}}